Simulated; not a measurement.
{"reaction": "[Co(H₂PO₄)(H₂O)₅]²⁺ + e⁻ ⇌ [Co(H₂PO₄)(H₂O)₅]⁺", "what": "Reduction of Co(III) with 1 × phosphate, at a net charge of +2, to Co(II), with no proton", "ligand": {"name": "phosphate", "as_a_neutral_molecule": "H₃PO₄", "SMILES_without_its_movable_protons,_and_with_its_donors_numbered": "[O-:1]P([O-:2])([O-:3])=[O:4]"}, "about": "An equilibrium in water at 25 °C and infinite dilution, of the sort that decides what wet etches, cleans and polishes dissolve and keep in solution. A complex here has one central atom, and is given in its lowest form found, with whatever number of bound waters that has. Ions and ligands are crossed to fill series, so many of these species would really precipitate, polymerise or react further, or form too slowly to be seen, and none of that is considered.", "series": ["Reduction of M(III) with 1 × phosphate, at a net charge of +2, to M(II), with no proton", "Reduction of Co(III) with 1 × L, at a net charge of +2, to Co(II), with no proton", "Reduction of Co(III) with n × phosphate, at a net charge of +3 − n, to Co(II), with no proton", "Reduction of Co(III) with 1 × phosphate, at a net charge of q, to Co(II), with no proton"], "method": {"solvent": "There are two models of the water, both inside a continuum. The fuller one gives each solute 12 explicit outer waters, beyond any that are bound to its centre. The other has no outer waters. The continuum has no hydrogen bonds, and hydrates small or highly charged ions too weakly, so without outer waters a reaction that neutralises charge is often too favourable by many powers of ten.", "structures": "The learned potential OrbMol-v2, with a cheap continuum and corrections from DFT, searched the number of bound waters, the donors, the protons' places, the shape and the conformation. The lowest forms were then relaxed in B3LYP-D4 by PySCF, in C-PCM water with SMD's radii, with def2-SVP on H to F, def2-TZVP on heavier atoms (less the main groups' f functions), and diffuse functions on N, chalcogens and halogens. They were ranked by their free energy in ωB97M-V, the main method, less 8 kJ/mol for each bound water, which is our estimate of its gain from outer waters. The lowest was given outer waters, as were any close second and any likely form with one or two more bound waters, which may last only among outer ones. The lowest of those was then taken, by that method and the potential's vibrations, or by DFT's own where those were in doubt. It's used in every method. The model with no outer waters uses the form from which that cluster was begun, which needn't be its own lowest. Except under its clusters, a species is described below as it is with no outer waters.", "outer_waters": "The learned potential searched about 250 arrangements of the outer waters on that form, and B3LYP-D4 relaxed the whole of the likeliest cluster in which the solute keeps its protons and ligands. Its vibrations are from one-sided differences of DFT's forces, less the potential's estimate of their anharmonic error. A solute X has the chemical potential of X(H₂O)₁₂, less that of (H₂O)₁₂ at a twelfth of the liquid's concentration. One minimum so stands for the liquid's many arrangements. Bound waters may come off as it relaxes, which leaves more than 12 outer ones, and those further ones are subtracted at water's own chemical potential. The solute's conformation isn't searched again among the waters, so it may keep an inner hydrogen bond that they would really open. A free ligand, or an ion with only water's ligands, usually has the mean of two or three independent searches. Any CCSD(T) value with outer waters is ωB97M-V's, plus what CCSD(T) changes in the reaction without them, in which each proton is for this counted as H₃O⁺ less H₂O. There is none if a species has another form among the waters.", "free_energies": "All methods share the terms for nuclear motion: a rigid rotor with B3LYP-D4's unscaled harmonic vibrations, from differences of its forces, with Grimme's free-rotor entropy for modes under about 100 cm⁻¹. Small imaginary wavenumbers, which waters' nearly free turns often give, count as real. The terms include the spin's multiplicity and the symmetry number, which for a complex and its clusters is that of its donors on the nearest ideal polyhedron, halved if it's chiral and its ligand isn't. A linear complex has the whole molecule's, if that is larger. Other forms, conformers and orbital degeneracy aren't counted. Solutes are at 1 mol/L, and water is the pure liquid.", "stand_ins": "So it searched again, with a closed-shell element standing in for the centre, for the forms of [Co(H₂PO₄)(H₂O)₅]²⁺. DFT relaxed both results with the real element, and the second was taken if it was clearly lower or a new form.", "energies": "Final energies are single points by PySCF, in the def2-TZVPD basis with density fitting, in SMD's continuum of water at 25 °C, with SMD18's radii for Br and I and at least 2 Å for each metal. Elements past Kr have def2's scalar-relativistic core potentials, and there is no other relativity, no spin–orbit coupling and no counterpoise correction. The second continuum is C-PCM, with 1.2 times the van der Waals radii (1.32 Å for H, and at least 2.4 Å for metals) and no surface tensions. The values in a vacuum are on the same structures. There most ions with two or more negative charges don't bind their last electrons, which only the basis holds in. Open shells are unrestricted. Several fillings of the centre's open shell were tried where its levels lie close. ", "water": "With outer waters, a water molecule's chemical potential is the step from (H₂O)₁₂ to (H₂O)₁₃, by the means of about 16 searches of each. Without them, it's that of one molecule in the continuum, at 55.34 mol/L.", "protons": "With outer waters, the proton's chemical potential is calculated, as the step from (H₂O)₁₂ to H⁺(H₂O)₁₂. Without them it isn't calculated: its hydration free energy is −1112.5 kJ/mol, which Tissandier and colleagues derived from measurements (as given by Kelly, Cramer and Truhlar, J. Phys. Chem. B 111, 408).", "electrons": "The electron is at the standard hydrogen electrode, with H₂ gas at 1 bar calculated in the same method.", "properties": "Charges, spins and Wiberg's bond orders are of ωB97M-V's orbitals in SMD, in intrinsic atomic orbitals that are built on the free atoms' Hartree–Fock orbitals. The frontier levels are that calculation's too, where the lowest empty one is often a diffuse state, and the dipole is about the centre of mass.", "tests": "Of 464 species that were searched again with twice the starts, 13 came out over 14 kJ/mol lower with outer waters, which is 2.5 powers of ten in a constant, and 13 as much higher. The largest fall was 25 kJ/mol. Of 925 searches of outer waters on ions that had several, 1 ended over 25 kJ/mol above their middle one, or the lower of two. Such a stray is left out, but wouldn't be noticed in a complex with a ligand, which nearly always has only one. In 189 reactions with no outer waters, ωB97M-V/def2-QZVPPD was 2.9 kJ/mol from the main method on average (4.2% of their free energies' mean size). In 189 reactions with no outer waters, ωB97M-V by Psi4 was 0.9 kJ/mol from the main method on average (1.3% of their free energies' mean size).", "runs": "The runs below include those on rival forms, whose warnings needn't apply to the forms that are used."}, "doubts": ["Some of these results are doubtful; see the notes after them."], "results": [{"model": "with 12 outer waters", "equation": "[Co(H₂PO₄)(H₂O)₅]²⁺ + e⁻ ⇌ [Co(H₂PO₄)(H₂O)₅]⁺", "known_error": "Against 76 potentials that were measured, or follow from measured constants, ωB97M-V's values with 12 outer waters were 0.20 V off on average (34% of their mean size), with a mean error of +0.12. The other methods' average misses were: PBE0-D3(BJ) 0.19, r²SCAN-D4 0.31, CCSD(T) 0.08 (on 12). Between like-charged cases that differ only in the ion or the ligand, the 104 changes were off by 35% of their measured mean size, and 96% of the 83 of 0.2 V or more had the right sign. Within one oxidation state, the 46 changes were off by 14% of their measured mean size, and 100% of the 35 of 0.2 V or more had the right sign. The check of ωB97M-V, whose marks were 0.3 V, 50% and 85%, was passed. For the 13 with this case's charges, the mean error was +0.08, with a standard deviation of 0.17. For the 7 with this ion, the mean error was +0.07, with a standard deviation of 0.13. For the 2 with this ligand, the mean error was −0.11.", "scatter": "Independent searches of one solute's outer waters scatter by about 6 kJ/mol, which here is a standard deviation of about 0.08 in the value.", "standard potential against the hydrogen electrode, in V": {"ωB97M-V": 1.79, "PBE0-D3(BJ)": 2.03, "r²SCAN-D4": 1.09}, "agreement": "The 3 methods agree in sign, and span 0.94, or 53% of ωB97M-V's value. They share the structures and the model of the water, whose errors aren't in that spread."}, {"model": "with no outer waters", "equation": "[Co(H₂PO₄)(H₂O)₅]²⁺ + e⁻ ⇌ [Co(H₂PO₄)(H₂O)₅]⁺", "known_error": "Against 76 potentials that were measured, or follow from measured constants, ωB97M-V's values with no outer waters were 0.47 V off on average (83% of their mean size), with a mean error of +0.43. The other methods' average misses were: PBE0-D3(BJ) 0.36, r²SCAN-D4 0.27, LC-ωPBE-D3(BJ) 0.44, CCSD(T) 0.29 (on 12). Between like-charged cases that differ only in the ion or the ligand, the 104 changes were off by 29% of their measured mean size, and 99% of the 83 of 0.2 V or more had the right sign. Within one oxidation state, the 46 changes were off by 18% of their measured mean size, and 100% of the 35 of 0.2 V or more had the right sign. The check of ωB97M-V, whose marks were 0.3 V, 50% and 85%, was missed. For the 13 with this case's charges, the mean error was +0.54, with a standard deviation of 0.17. For the 7 with this ion, the mean error was +0.54, with a standard deviation of 0.31. For the 2 with this ligand, the mean error was +0.31.", "standard potential against the hydrogen electrode, in V": {"ωB97M-V": 2.47, "PBE0-D3(BJ)": 2.47, "r²SCAN-D4": 1.6, "LC-ωPBE-D3(BJ)": 2.32}, "agreement": "The 4 methods agree in sign, and span 0.87, or 35% of ωB97M-V's value. They share the structures and the model of the water, whose errors aren't in that spread.", "in_another_continuum": {"ωB97M-V in C-PCM": 2.85}}], "free_energy's_parts_kJ_per_mol, with H₂ as the reductant": {"ωB97M-V energy in a vacuum": 361.8, "ωB97M-V SMD solvation": 566.0, "the protons' cited hydration": -1112.5, "B3LYP-D4 nuclear motion, with spin and symmetry": -53.9, "total with no outer waters": -238.6, "ωB97M-V change to the model with outer waters": 66.2, "total with 12 outer waters": -172.5}, "species": [{"species": "[Co(H₂PO₄)(H₂O)₅]²⁺", "spin": "singlet", "spins_tried": ["singlet", "quintet"], "coordination_number": 6, "shape": "octahedral", "opposite_each_other": ["H₂O and H₂O", "H₂O and H₂O", "H₂O and phosphoryl O of H₂PO₄"], "bonds_to_the_centre": [{"donor": "phosphoryl O of H₂PO₄", "B3LYP-D4_lengths_Å": [1.882], "ωB97M-V_bond_orders": [0.43]}, {"donor": "H₂O", "B3LYP-D4_lengths_Å": [1.915, 1.92, 1.92, 1.922, 1.935], "ωB97M-V_bond_orders": [0.38, 0.35, 0.35, 0.36, 0.32]}], "ωB97M-V_charges_e": {"Co": 1.51, "H₂PO₄": -0.55, "H₂O, on average": 0.21}, "the_ligands'_movable_protons_are_on": {"phosphoryl O": 2}, "most_positive_proton": {"on": "O", "ωB97M-V_charge_e": 0.456, "B3LYP-D4_bond_length_Å": 0.976}, "ωB97M-V_levels_eV": {"highest filled": -11.403, "lowest empty": -1.249}, "ωB97M-V_dipole_D": 15.45, "ωB97M-V_SMD_solvation_energy_kJ_per_mol": -971.3, "B3LYP-D4_zero_point_energy_kJ_per_mol": 447.1, "symmetry_number": 4, "searched": {"relaxations by the learned potential": 1540, "constitutions ranked by DFT": 70, "forms that DFT began to relax": 35}, "other_forms": [{"form": "[Co(H₃PO₄)(OH)(H₂O)₄]²⁺", "spin": "quintet", "shape": "octahedral", "donors": {"phosphoryl O of H₃PO₄": 1, "H₂O": 4, "OH": 1}, "the_ligands'_movable_protons_are_on": {"phosphoryl O": 3}, "free_energy_above_it_with_no_outer_waters_kJ_per_mol": {"ωB97M-V": 39.4, "PBE0-D3(BJ)": 2.8, "r²SCAN-D4": 31.6, "LC-ωPBE-D3(BJ)": 33.9}}], "B3LYP-D4_harmonic_wavenumbers_cm⁻¹": "65i 31 80 100 119 138 181 182 203 208 222 239 243 265 273 303 316 317 343 382 427 433 445 449 471 474 486 508 519 583 645 665 681 755 809 818 824 830 835 901 948 966 1004 1046 1070 1192 1578 1591 1601 1604 1623 3062 3471 3679 3682 3692 3723 3725 3732 3734 3749 3755 3761", "B3LYP-D4_atoms_Å": "Co 0.000 0.000 0.000; O 0.553 0.593 -1.699; P 2.015 0.711 -2.158; O 2.920 1.438 -1.229; O 2.035 1.398 -3.574; O 2.434 -0.824 -2.351; O 1.517 0.745 0.900; O -0.645 -0.593 1.725; O -1.547 -0.741 -0.863; O -0.921 1.663 0.272; O 0.897 -1.689 -0.190; H 2.202 1.080 0.243; H 0.266 -2.405 -0.392; H -1.554 -0.498 -1.808; H -1.390 -0.055 2.053; H -0.377 2.289 0.786; H 1.539 0.950 -4.283; H -2.393 -0.428 -0.492; H -0.958 -1.517 1.733; H 3.383 -0.993 -2.497; H 1.536 -1.673 -0.942; H -1.106 2.108 -0.577; H 1.961 0.089 1.467", "its_clusters_with_outer_waters": [{"hydrogen_bonds_given_to_the_outer_waters": 10, "hydrogen_bonds_taken_from_them": 2, "ωB97M-V_charge_on_them_e": 0.88, "B3LYP-D4_bonds_to_the_centre_Å": {"phosphoryl O of H₂PO₄": [1.889], "H₂O": [1.905, 1.926, 1.929, 1.934, 1.936]}, "ωB97M-V_chemical_potential_less_that_with_no_outer_waters_kJ_per_mol": -96.1}], "the_first_cluster's_B3LYP-D4_atoms_Å": "Co 0.000 0.000 0.000; O 0.727 0.539 -1.658; P 2.213 0.607 -2.021; O 3.064 1.396 -1.067; O 2.299 1.208 -3.465; O 2.669 -0.915 -2.066; O 1.556 0.497 1.034; O -0.785 -0.566 1.666; O -1.558 -0.532 -0.957; O -0.648 1.802 0.234; O 0.721 -1.785 -0.211; H 2.275 0.857 0.457; H 0.042 -2.458 -0.507; H -1.627 -0.161 -1.888; H -1.390 0.134 2.025; H 0.136 2.423 0.224; H 1.539 0.924 -4.099; H -2.422 -0.350 -0.488; H -1.372 -1.381 1.559; H 3.663 -1.094 -1.985; H 1.425 -1.766 -0.897; H -1.188 2.102 -0.558; H 1.939 -0.307 1.501; O -1.844 0.495 -3.375; H -1.974 1.402 -3.009; H -2.695 0.233 -3.803; O -2.459 -2.571 1.350; H -2.093 -3.029 0.562; H -3.162 -1.988 1.002; O -2.540 1.406 2.269; H -2.742 1.836 3.114; H -2.007 2.037 1.750; O 5.224 -1.378 -1.866; H 5.507 -1.461 -0.941; H 5.484 -2.215 -2.282; O -1.078 -3.639 -0.845; H -0.759 -4.555 -0.808; H -1.494 -3.545 -1.717; O 0.478 3.948 -2.710; H 0.965 3.289 -3.231; H 0.886 3.896 -1.815; O -1.831 2.791 -1.940; H -2.543 3.441 -1.840; H -1.040 3.290 -2.287; O 1.448 3.452 -0.158; H 2.181 2.846 -0.419; H 1.819 4.078 0.482; O 2.507 -1.719 2.097; H 2.248 -1.891 3.016; H 1.935 -2.294 1.559; O -3.804 -0.225 0.434; H -4.612 0.102 0.011; H -3.569 0.432 1.128; O -4.148 -0.341 -4.607; H -4.752 0.376 -4.858; H -4.684 -0.923 -4.044; O 0.353 0.500 -4.979; H 0.200 1.129 -5.701; H -0.476 0.515 -4.430"}, {"species": "[Co(H₂PO₄)(H₂O)₅]⁺", "spin": "quartet", "spins_tried": ["quartet"], "ωB97M-V_⟨S²⟩": 3.754, "coordination_number": 6, "shape": "octahedral", "opposite_each_other": ["H₂O and H₂O", "H₂O and H₂O", "H₂O and phosphoryl O of H₂PO₄"], "bonds_to_the_centre": [{"donor": "phosphoryl O of H₂PO₄", "B3LYP-D4_lengths_Å": [2.074], "ωB97M-V_bond_orders": [0.19]}, {"donor": "H₂O", "B3LYP-D4_lengths_Å": [2.119, 2.131, 2.134, 2.141, 2.15], "ωB97M-V_bond_orders": [0.16, 0.15, 0.16, 0.15, 0.15]}], "ωB97M-V_charges_e": {"Co": 1.43, "H₂PO₄": -0.78, "H₂O, on average": 0.07}, "ωB97M-V_spin_on_the_centre": 2.8, "the_ligands'_movable_protons_are_on": {"phosphoryl O": 2}, "most_positive_proton": {"on": "O", "ωB97M-V_charge_e": 0.437, "B3LYP-D4_bond_length_Å": 0.973}, "ωB97M-V_levels_eV": {"highest filled": -10.306, "lowest empty": 0.423}, "ωB97M-V_dipole_D": 18.82, "ωB97M-V_SMD_solvation_energy_kJ_per_mol": -405.3, "B3LYP-D4_zero_point_energy_kJ_per_mol": 424.9, "symmetry_number": 4, "searched": {"relaxations by the learned potential": 880, "constitutions ranked by DFT": 77, "forms that DFT began to relax": 22}, "other_forms": [{"form": "[Co(H₂PO₄)(H₂O)₄]⁺", "spin": "quartet", "shape": "trigonal bipyramidal", "donors": {"phosphoryl O of H₂PO₄": 1, "H₂O": 4}, "the_ligands'_movable_protons_are_on": {"phosphoryl O": 2}, "free_energy_above_it_with_no_outer_waters_kJ_per_mol": {"ωB97M-V": 21.4, "PBE0-D3(BJ)": 17.7, "r²SCAN-D4": 23.3, "LC-ωPBE-D3(BJ)": 16.5}}], "B3LYP-D4_harmonic_wavenumbers_cm⁻¹": "56i 35 46 69 85 93 117 127 130 132 141 142 148 163 186 217 238 244 249 289 312 323 327 335 369 391 395 397 403 410 458 484 492 507 545 559 575 588 651 808 854 890 982 1021 1068 1200 1580 1580 1583 1601 1606 3310 3694 3743 3750 3751 3751 3752 3798 3806 3826 3826 3827", "B3LYP-D4_atoms_Å": "Co 0.000 0.000 0.000; O 0.271 2.041 0.252; P 1.500 2.810 -0.183; O 2.832 2.231 0.154; O 1.462 2.971 -1.786; O 1.433 4.291 0.411; O -0.392 -0.202 2.085; O -2.100 0.294 -0.291; O 2.072 -0.360 0.360; O 0.447 0.092 -2.102; O -0.351 -2.075 -0.241; H -2.373 1.222 -0.213; H 2.539 0.516 0.328; H -1.275 -2.362 -0.161; H -0.076 0.547 2.616; H 0.821 0.952 -2.367; H -2.454 -0.007 -1.144; H -1.329 -0.306 2.318; H -0.027 -2.468 -1.068; H 0.648 3.376 -2.133; H 2.495 -0.906 -0.321; H -0.313 -0.052 -2.689; H 0.556 4.711 0.376", "its_clusters_with_outer_waters": [{"hydrogen_bonds_given_to_the_outer_waters": 10, "hydrogen_bonds_taken_from_them": 6, "ωB97M-V_charge_on_them_e": 0.41, "B3LYP-D4_bonds_to_the_centre_Å": {"phosphoryl O of H₂PO₄": [2.086], "H₂O": [2.132, 2.15, 2.154, 2.157, 2.165]}, "ωB97M-V_chemical_potential_less_that_with_no_outer_waters_kJ_per_mol": -37.0}], "the_first_cluster's_B3LYP-D4_atoms_Å": "Co 0.000 0.000 0.000; O 0.545 2.014 0.014; P 1.754 2.677 -0.642; O 2.996 1.829 -0.691; O 1.348 3.118 -2.105; O 2.132 3.995 0.149; O -0.696 0.216 2.004; O -2.011 0.420 -0.659; O 2.041 -0.431 0.535; O 0.513 -0.435 -2.042; O -0.542 -2.073 0.306; H -2.365 1.315 -0.421; H 2.548 0.347 0.196; H -0.173 -2.425 1.163; H -0.227 0.844 2.602; H 1.437 -0.234 -2.342; H -2.638 -0.257 -0.303; H -1.627 0.485 2.020; H -0.188 -2.651 -0.409; H 0.346 3.247 -2.246; H 2.420 -1.209 0.045; H -0.107 -0.016 -2.681; H 1.397 4.675 0.279; O -1.585 0.756 -3.322; H -1.978 0.541 -2.441; H -2.161 0.353 -3.989; O 0.162 5.672 0.598; H 0.410 6.386 1.204; H -0.333 5.012 1.146; O -1.198 3.385 -2.540; H -1.729 3.362 -1.713; H -1.400 2.523 -2.970; O 0.518 1.983 3.708; H 0.467 1.864 4.669; H 1.411 2.324 3.538; O 0.484 -2.976 2.623; H -0.205 -3.110 3.291; H 1.038 -2.229 2.963; O -2.760 2.985 -0.216; H -3.684 3.264 -0.126; H -2.305 3.240 0.621; O -0.934 3.471 1.715; H -0.700 3.158 2.609; H -0.368 2.913 1.119; O 3.150 -2.352 -1.032; H 3.310 -1.655 -1.703; H 2.363 -2.828 -1.372; O -3.266 -1.726 0.425; H -2.338 -2.060 0.411; H -3.756 -2.303 -0.180; O 3.132 -0.027 -2.612; H 3.445 0.295 -3.469; H 3.199 0.735 -1.978; O 0.608 -3.166 -1.916; H 0.492 -2.237 -2.225; H 0.237 -3.739 -2.604; O 2.126 -0.850 3.247; H 1.638 -0.108 3.640; H 2.169 -0.630 2.286"}], "notes_on_the_results": {"doubts": ["[Co(H₂PO₄)(H₂O)₅]²⁺: In a cluster with outer waters: It has an imaginary wavenumber of 144i cm⁻¹, which was counted as real, so it may not be a minimum."]}, "run_times": ["a search by a learned potential (OrbMol-v2, with a cheap continuum), with single points by B3LYP-D4 in C-PCM water in PySCF, 4 runs (23 to 26 atoms): 224 to 659 s each on 16 vCPUs (AMD EPYC, Intel Xeon).", "relaxation of the likeliest forms by B3LYP-D4 in C-PCM water, in PySCF, 4 runs (20 to 23 atoms): 408 to 1,472 s each on 8 vCPUs (AMD EPYC, Intel Xeon).", "a search by a learned potential (OrbMol-v2, with a cheap continuum), with single points and forces by B3LYP-D4 in C-PCM water in PySCF, 6 runs (23 to 26 atoms): 389 to 2,043 s each on 16 vCPUs (AMD EPYC, Intel Xeon).", "a search by a learned potential (OrbMol-v2, with a cheap continuum and a closed-shell stand-in for the centre), with single points and forces by B3LYP-D4 in C-PCM water in PySCF (23 atoms): 824 s on 16 vCPUs (Intel Xeon).", "relaxation of the likeliest forms by B3LYP-D4 in C-PCM water, in PySCF, 5 runs (23 to 26 atoms): 744 to 3,667 s each on 16 vCPUs (AMD EPYC, Intel Xeon).", "a search by a learned potential (OrbMol-v2, with a cheap continuum), with single points by B3LYP-D4 in C-PCM water in PySCF (3 atoms): 18 s on 8 vCPUs (AMD EPYC).", "relaxation of the likeliest forms by B3LYP-D4 in C-PCM water, in PySCF (3 atoms): 17 s on 4 vCPUs (AMD EPYC).", "vibrations by B3LYP-D4 in C-PCM water, in PySCF, 2 runs (2 to 3 atoms): 5 to 7 s each on 4 vCPUs (AMD EPYC).", "def2-TZVPD single points in PySCF, in four functionals in SMD water, and in ωB97M-V also in C-PCM and a vacuum, 19 runs (2 to 23 atoms): 5 to 2,124 s each on 4 vCPUs (AMD EPYC, Intel Xeon).", "vibrations by B3LYP-D4 in C-PCM water, in PySCF, 4 runs (20 to 23 atoms): 577 to 1,014 s each on 16 vCPUs (AMD EPYC).", "a search of outer waters by a learned potential (OrbMol-v2, with a cheap continuum), 2 runs (59 atoms): 1,100 to 1,650 s each on 32 vCPUs (AMD EPYC).", "relaxation with outer waters by B3LYP-D4 in C-PCM water, in PySCF (59 atoms): 1,500 s on 16 vCPUs (Intel Xeon).", "vibrations with outer waters by B3LYP-D4 in C-PCM water, in PySCF, 8 runs (59 atoms): 1,694 to 4,059 s each on 32 vCPUs (AMD EPYC, Intel Xeon).", "def2-TZVPD single points in PySCF, in three functionals in SMD water, 2 runs (59 atoms): 1,069 to 1,558 s each on 32 vCPUs (AMD EPYC, Intel Xeon).", "relaxation with outer waters by B3LYP-D4 in C-PCM water, in PySCF (59 atoms): 2,739 s on 32 vCPUs (AMD EPYC).", "relaxation by B3LYP-D4 in C-PCM water, in PySCF (2 atoms): 17 s on 4 vCPUs (AMD EPYC)."]}